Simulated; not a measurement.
{"formula": "AgScO2", "space_group": "R-3m", "property": "point defect", "of": {"defect": "Sr on Ag's site"}, "method": {"name": "r²SCAN supercell at one k-point, searched from several starting structures in PBEsol, corrected for its size, and set against HSE06's band edges", "program": "VASP 6.6.1, with our DFT code for the band edges and the permittivity, and pydefect 0.10.1 for the correction", "known_error": "Twenty donors' levels were 0.15 eV from measured ones on average, but the seven deeper than 0.1 eV were 0.4 off and the worst 1.4; formation energies were 0.5 eV off for Schottky and Frenkel pairs, nearly all in halides, and a like calculation of neutral oxygen vacancies was 0.8 eV off."}, "notes": ["Charges from +1 to −1 were calculated, in a supercell of 64 atoms whose images lie 9.7 Å apart. There, at one mean-value k-point, away from Γ, VASP relaxed ten defect structures with PBEsol, and then, with r²SCAN, the best at each charge that the defect held. A relaxation stops, often at its first step in the second functional, once it is predicted to gain under 4 meV more in the first or 8 meV in the second, and that gain is counted. One that runs out of steps may have up to 50 meV left. The size correction (after Kumagai and Oba) uses a static permittivity of 8.4 to 14.1 by axis.", "The remaining notes are on the crystal's structure and ground state.", "r²SCAN puts Cu's and Ag's filled d levels too high, so such a compound's gap is typically 0.8 to 1.5 eV too narrow, and can close."], "caution": "Some of these results are doubtful; see the notes after them.", "values": {"host_band_gap_eV": 3.51, "stable_charges": [1, 0], "further_charges_may_be_stable": true, "transition_levels": [{"charges": "+1/0", "above_valence_band_eV": null, "below_conduction_band_eV": null}], "formation_energy_with_fermi_level_at_valence_band_top_eV": {"+1": 0.51, "0": null}, "formation_energy_with_fermi_level_in_mid_gap_eV": 2.27, "growth_for_these_energies": {"chemical_potentials_from_elements_at_0_K_eV": {"Sr": -5.55, "Ag": 0.0}, "in_equilibrium_with": ["elemental Ag", "solid Sc₂O₃ from the Materials Project", "solid SrSc₂O₄ from the Materials Project"]}, "unpaired_electrons": {"+1": 0, "0": 1}}, "structure": {"cell": {"a": 3.204, "c": 18.604}, "sites": [["Ag", "3a", 0, 0, 0], ["Sc", "3b", 0, 0, 0.5], ["O", "6c", 0, 0, 0.1116]], "relaxed_in": "r²SCAN", "starting_structure": "a calculated one from the Materials Project"}, "ground_state": {"method": "r²SCAN", "program": "our DFT code", "energy_above_hull_meV_per_atom": 0, "magnetic_order": "none"}, "notes_on_the_results": {"notes": ["Aligned by the mean electrostatic potential, HSE06's valence-band top lies 0.61 eV below r²SCAN's, and its conduction-band bottom 0.39 eV above r²SCAN's, whose gap is 2.51 eV with the supercell's settings. Unless it is said below, a deep level stays put while those edges move, so its depth changes by that edge's shift.", "It isn't known whether the defect can turn negative.", "At a charge of +1, it has 2 O at 2.31 Å, where Ag had 2 O at 2.08 Å, and lies 0.9 Å off the site. At a charge of 0 the defect has the localised electron. 24% of its orbital is on one Ag, with 27% in all on three more Ag nearby. The first Ag's 2 bonds to O, of 2.15 Å, lengthen by 0.17 Å. The angle between those two bonds closes from 141° to 125°.", "By these energies the crystal can't form from O₂ at 1000 K and 1 bar (−1.10 eV for O), so the growth that needs the least of that gas is taken, whether or not it is the best.", "The following capture's numbers are only for information, and aren't settled, since the energy of one of its two charges isn't. At a charge of 0 the defect can capture a hole from the valence-band top, which frees 2.92 eV. The atoms then move, by 4.6 amu^½ Å in mass-weighted distance, and give 0.44 eV to phonons, so the emission peaks at 2.48 eV. Of that relaxation, 0.16 eV is the correction for the cell's size, mostly for the ions' polarisation beyond it. The motion and its forces are only those within the cell. By the forces that set off that motion, the phonons' mean energy is 58 meV, and so the Huang–Rhys factor is 7.6. That makes the band 0.38 eV wide at half its height in the cold, and 0.42 eV at 300 K. The two states' parabolas cross 3.5 eV up, which is the classical barrier to capture without light. Any error in HSE06's gap passes into these energies.", "At a charge of −1 the extra electrons spread widely from each of the search's usual starting structures that settled in PBEsol, whose conduction band lies too low. So two distorted starting structures were relaxed again at a k-point where that band lies 0.36 eV higher. None gave a settled structure with those electrons localised in the gap. A DX centre isn't ruled out.", "These further numbers aren't settled. A state at a charge of −1 isn't counted, since this method can't put a further, loosely held electron on the same footing as the trapped first one. If it is counted, then by r²SCAN's own states, at +1, 0 and −1, without the trapped one, (+1/−1) lies 0.05 eV below the conduction-band bottom. A carrier in a wide orbital is counted from its band edge there, and moves with it from r²SCAN to HSE06. The energy of so spread an electron depends on the cell. At its one k-point, the perfect crystal's lowest empty level lies 0.29 eV above the conduction-band bottom.", "At a charge of 0 the electron is loosely trapped. In our tests such ones came out up to 1.1 eV deeper than in HSE06, so that charge's energy and levels aren't settled.", "These numbers aren't settled, and are only for information. With the Fermi level at the valence-band top, the formation energy came out at 3.43 eV at a charge of 0. A localised carrier's energy is from an orbital of the distorted cell without it, and moves with its band edge from r²SCAN to HSE06. Counted from the valence-band top, the runs put the level (+1/0) at 2.92 eV.", "Only the nearest neighbours are listed, so longer bonds may be left out. HSE06 often makes so wide a gap too narrow, by a few tenths of an eV or, in the widest, by over 2 eV, so levels may lie further from one edge or both than is given, and one just inside the true gap may be missed. The edges' error also passes into the formation energies of charged states, and of those with a shallow or localised carrier."]}, "run_times": {"this_property": ["Our DFT code, r²SCAN single point (4 atoms, 196 k-points): 5 s on 4 vCPUs (AMD EPYC).", "Our DFT code, HSE06 single point with band energies, 2 runs (4 atoms, 196 k-points): 13 s (bands at 1 k-point) and 21 s (bands at 2 k-points) on 16 vCPUs (AMD EPYC).", "Our DFT code, r²SCAN single point with band energies (4 atoms, 432 k-points, bands at 4 k-points): 6 s on 4 vCPUs (AMD EPYC).", "Our DFT code, r²SCAN DFPT Γ-point phonons, permittivity and Born charges with their ground state (4 atoms, 196 k-points, further k-points of its own for the field's response): 20 s on 4 vCPUs (AMD EPYC).", "pydefect, finite-size charge corrections, 18 runs: 3 to 6 s each on 4 vCPUs (AMD EPYC), summing to 62 s.", "Its runs, timed or not, include those on the perfect crystal, and any on an element, but not those behind its hull of competing phases."]}}